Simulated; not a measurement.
{"formula": "C12H9BrN2O", "space_group": "P-1", "property": "orbital make-up of the electronic states", "method": {"name": "r²SCAN+rVV10, with Löwdin's projections of the states", "program": "our DFT code", "known_error": "In our tests on 61 crystals, our DFT code and VASP agreed within 0.05 eV on a centre and 1 point on a share nine times in ten, but another choice of orbitals often changes a share by 10 to 60% of itself, and typically moves a centre by 0.1 eV, or by 0.3 for an early metal's d and 0.7 for a metal's p."}, "notes": ["Our DFT code projects the states on free atoms' orbitals, made orthogonal by Löwdin's method, and our own script averages over energy, so counts and shares are approximate.", "A shell's centre is the mean energy of the middle 80% of its filled states, over all its element's atoms, and its marks are the means around their 10% and 90% points. Its count includes its share of the bonds, so a formally empty shell has one too.", "Energies are from the valence-band top, and states are counted down to −12 eV. A shell may have gaps between its marks, so its centre is a mean and needn't be a level. Weight in a distant band can pull a mark far out, and the centre too.", "The shares of the highest filled and the lowest empty state are means over any states that are degenerate with them. Those within 0.3 eV can differ, since a flatter band nearby can outweigh that state.", "The rest of the states lies in shells that aren't named, such as most elements' outer s, or in no orbital, as between the atoms.", "These states are calculated without spin–orbit coupling, which would split Br 4p.", "The remaining notes are on the crystal's structure and ground state.", "In a crystal of molecules, the gap in r²SCAN+rVV10 was typically 35 to 45% narrower than by G₀W₀ in our tests."], "caution": "Some of these results are doubtful; see the notes after them.", "structure": {"cell": {"a": 6.067, "b": 7.968, "c": 10.841, "alpha": 90.87, "beta": 88.45, "gamma": 78.92}, "sites": [["C", "2i", -0.0054, 0.0408, 0.2405], ["C", "2i", 0.0654, 0.9411, 0.3415], ["C", "2i", 0.0892, 0.4491, 0.3034], ["C", "2i", 0.1026, 0.4583, 0.7487], ["C", "2i", 0.1041, 0.6391, 0.0984], ["C", "2i", 0.1102, 0.7435, 0.9851], ["C", "2i", 0.1527, 0.0787, 0.1543], ["C", "2i", 0.2963, 0.4525, 0.247], ["C", "2i", 0.2926, 0.8805, 0.356], ["C", "2i", 0.3055, 0.5514, 0.1436], ["C", "2i", 0.3813, 0.0157, 0.1709], ["C", "2i", 0.4518, 0.9168, 0.2713], ["H", "2i", 0.0574, 0.0878, 0.5916], ["H", "2i", 0.0746, 0.3742, 0.3848], ["H", "2i", 0.1817, 0.9089, 0.7707], ["H", "2i", 0.2247, 0.2071, -0.0019], ["H", "2i", 0.2678, 0.4584, 0.7074], ["H", "2i", 0.3712, 0.1324, 0.7175], ["H", "2i", 0.4493, 0.377, 0.2813], ["H", "2i", 0.4632, 0.5602, 0.0976], ["H", "2i", 0.5048, 0.0492, 0.1064], ["O", "2i", 0.2887, 0.7556, 0.9331], ["N", "2i", 0.0971, 0.3664, 0.85], ["N", "2i", 0.0965, 0.1801, 0.0519], ["Br", "2i", 0.3931, 0.7435, 0.4933]], "relaxed_in": "r²SCAN+rVV10", "starting_structure": "a measured one from the Crystallography Open Database"}, "values": {"filled_shells": {"C 2p": {"electrons_per_atom": 2.7, "centre_eV": -5.17, "lower_mark_eV": -10.0, "upper_mark_eV": -1.3}, "H 1s": {"electrons_per_atom": 0.7, "centre_eV": -6.3, "lower_mark_eV": -10.4, "upper_mark_eV": -3.5}, "O 2p": {"electrons_per_atom": 4.7, "centre_eV": -3.22, "lower_mark_eV": -6.7, "upper_mark_eV": -0.8}, "N 2p": {"electrons_per_atom": 3.6, "centre_eV": -5.03, "lower_mark_eV": -10.2, "upper_mark_eV": -1.0}, "Br 4p": {"electrons_per_atom": 5.1, "centre_eV": -2.63, "lower_mark_eV": -5.7, "upper_mark_eV": -1.3}}, "shares_within_0.3_eV_of_the_valence_band_top_percent": {"C 2p": 60, "N 2p": 18, "Br 4p": 15, "O 2p": 7, "the rest": 1}, "shares_within_0.3_eV_of_the_conduction_band_bottom_percent": {"C 2p": 67, "N 2p": 17, "O 2p": 10, "the rest": 4}, "shares_of_the_highest_filled_state_percent": {"C 2p": 60, "Br 4p": 18, "N 2p": 17, "O 2p": 4, "the rest": 1}, "shares_of_the_lowest_empty_state_percent": {"C 2p": 65, "N 2p": 19, "O 2p": 10, "H 1s": 1, "Br 4p": 1, "the rest": 5}}, "ground_state": {"method": "r²SCAN+rVV10", "program": "our DFT code", "energy_above_hull_meV_per_atom": 259, "magnetic_order": "none"}, "notes_on_the_results": {"notes": ["What a shell has below the lowest energy that is counted, as in the 2s bands of N, O and F, is left out, so its count can be short. That limit may run through a band here, so the marks and centres of C 2p, H 1s and N 2p may depend on it.", "The remaining notes are on the crystal's structure and ground state.", "Its volume ends 7% smaller than in the measured structure from which it began. The calculation leaves out thermal and zero-point expansion."]}, "run_times": {"this_property": ["Our DFT code, r²SCAN+rVV10 single point with density of states (50 atoms, 60 k-points, 350-point k-mesh for the density of states): 1.9 min on 16 vCPUs (AMD EPYC)."]}}